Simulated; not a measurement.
{"formula": "Zr5Ge2As", "space_group": "I4/mcm", "property": "optical response and colour of a metal", "method": {"name": "r²SCAN", "program": "dft", "known_error": "In our tests on 21 metals, its reflectance near 633 nm missed the measured one by 4 percentage points in the median, but by 19 to 28 in copper, TiN and AuAl₂, and in an earlier test by 38 in VN."}, "notes": ["The spectrum is that of independent particles, without local fields or spin–orbit coupling. The free electrons' damping isn't calculated, but taken as 0.1 eV. The transitions between bands are smeared by 0.1 eV, and their lifetimes, which would smooth peaks and dips, are left out.", "A reflectance is a flat surface's at normal incidence, and the colour is that of its mirror reflection in daylight. They and ε are means over polarisations. The film is free-standing and has that mean ε, and the sunlight is AM1.5G. The sphere is far smaller than the wavelength, and a value for a range is a mean over photon energy.", "The lowest plasmon is taken as the first energy at which ε₁ rises through zero with an ε₂ under 2, or under 5 if that zero is sharp. The strongest peak of energy loss can lie far higher. Over 8 eV ε₁ often grazes zero, so the plasmon can be many eV wide, and another zero could have counted. Its energy hasn't been tested against measurement."], "values": {"unscreened_plasma_energy_of_free_electrons_eV": 2.62, "least_unscreened_plasma_energy_over_polarisations_eV": 1.84, "polarisation_of_plasmon_and_onset": "across c", "lowest_plasmon_eV": 17.72, "interband_onset_eV": null, "reflectance_percent": {"450 nm": 45, "550 nm": 46, "633 nm": 46, "650 nm": 47}, "permittivity_at_633_nm": {"ε1": 3.7, "ε2": 16}, "interband_ε2": {"0.5 eV": 79, "0.75 eV": 34, "1 eV": 24, "1.25 eV": 23, "1.5 eV": 20, "2 eV": 15, "3 eV": 13, "5 eV": 13}, "colour_CIELAB": {"L*": 73, "a*": 1, "b*": 0, "C*": 1}, "sunlight_absorbed_by_an_opaque_piece_percent": 48, "daylight_through_a_10_nm_film_percent": 29, "width_of_hyperbolic_range_eV": 0.0, "absorption_of_a_small_sphere_in_water_um2_per_um3": {"400 to 700 nm": 14, "700 to 1350 nm": 6.2}, "mean_interband_ε2_from_800_to_2500_nm": 31}, "structure": {"cell": {"a": 7.038, "c": 12.666}, "sites": [["Zr", "4c", 0, 0, 0], ["Zr", "16l", 0.1617, 0.6617, 0.1505], ["Ge", "8h", 0.3642, 0.8642, 0], ["As", "4a", 0, 0, 0.25]], "relaxed_in": "r²SCAN", "starting_structure": "a calculated one from the Alexandria database"}, "ground_state": {"method": "r²SCAN", "program": "dft", "energy_above_hull_meV_per_atom": 52, "magnetic_order": "none"}, "notes_on_the_results": {"notes": ["The free electrons' plasma energy is 2.62 eV (2.9 across c and 1.8 along c). The plasmon is given for light polarised across c, where the crystal conducts best. That polarisation's ε₁ first rises through zero at 1.13 eV, but with an ε₂ of 22 that is too damped to count as a plasmon. The lowest zero that is sharp, or has little loss, is the plasmon at 17.72 eV.", "For light polarised across c, the ε₂ of the transitions between bands is already over 1 at 0.3 eV, the lowest energy that is looked at, so no onset is given. A clear window, in which it stays under 1 just above the plasmon, is looked for only where the plasmon lies under 5 eV.", "At 633 nm, depending on the polarisation, it reflects 47% across c and 44% along c, a contrast of 3 points.", "The absorption of a small sphere of it in water has no strong, clear peak between 0.5 and 5 eV, but rises to 38 μm² per μm³ by 5 eV. The sphere's plasmon needs ε₁ near −3.5 and a small ε₂.", "From 4.72 eV to 5.27 eV, ε₁ is negative for one polarisation and positive for another, and that is the widest of several such stretches. But to count as hyperbolic it has to be larger in size than ε₂ in both, and no such range is 0.05 eV wide. Within that stretch it comes nearest at 4.88 eV, where ε is 3.4 + 12i across c and −1.6 + 12i along c."]}, "run_times": {"this_property": ["r²SCAN single point with independent-particle optics (16 atoms, 200 k-points, 100-point k-mesh for the optics, 245 bands, k·p interpolation between the k-points): 62 s on 4 vCPUs (AMD EPYC)."]}}